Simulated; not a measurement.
{"formula": "RaFeO3", "space_group": "R3m", "property": "electric field gradients and quadrupole couplings", "method": {"name": "r²SCAN+U (U = 2.5 eV on Fe)", "program": "dft", "known_error": "In our tests on 74 crystals, none a known magnet or with a U, 83 quadrupole couplings lay typically 10% from the measured ones, but small ones can be far off, and in four salts with nearly degenerate d orbitals Fe's Mössbauer splittings were mostly 1.6 to 3 times too large."}, "notes": ["The gradients are for atoms at rest. Vzz is the tensor's principal value of largest size. A coupling is the size of eQVzz/h, for the isotope's tabulated quadrupole moment Q (Stone, IAEA, INDC(NDS)-0833, 2021). A site's number counts its element's sites in the structure's order.", "The gradients are those of the magnetic state, whose order, uneven filling of the orbitals or slight distortion can give a site a gradient or an asymmetry that the structure's symmetry forbids. Where it makes a site's atoms differ, the largest is given. An NQR line leaves out the hyperfine field of that order, which would split it.", "The values leave out spin–orbit coupling.", "The remaining notes are on the crystal's structure and ground state.", "Nearly all the compounds of Ra from which the hull is built are copies of like elements' compounds, so a missing competing phase is likelier than usual.", "In our tests on oxides, the gap in r²SCAN with a U missed measured ones by 0.5 eV on average, and was about as often too wide as too narrow.", "r²SCAN+U can choose the wrong magnetic order, or give one to a crystal that really has none."], "caution": "The crystal's structure or ground state is in some doubt; see the notes after the results.", "structure": {"cell": {"a": 5.825, "c": 28.296}, "sites": [["Ra", "3a", 0, 0, 0], ["Ra", "3a", 0, 0, 0.1613], ["Ra", "3a", 0, 0, 0.4157], ["Ra", "3a", 0, 0, 0.5744], ["Fe", "3a", 0, 0, 0.2923], ["Fe", "3a", 0, 0, 0.693], ["Fe", "3a", 0, 0, 0.7866], ["Fe", "3a", 0, 0, 0.8787], ["O", "9b", 0.1642, 0.8358, 0.3274], ["O", "9b", 0.1917, 0.8083, 0.4978], ["O", "9b", 0.1456, 0.8544, 0.749], ["O", "9b", 0.156, 0.844, 0.9118]], "relaxed_in": "r²SCAN+U (U = 2.5 eV on Fe)", "starting_structure": "a guess, made by putting other elements into another crystal's structure, with its cell estimated from like compounds, by learned potentials and a fit to DFT's volumes"}, "values": {"sites": {"Ra1": {"Vzz_1e21_V_per_m2": 15.3, "asymmetry": 0.0}, "Ra2": {"Vzz_1e21_V_per_m2": 5.37, "asymmetry": 0.0}, "Ra3": {"Vzz_1e21_V_per_m2": 16.6, "asymmetry": 0.0}, "Ra4": {"Vzz_1e21_V_per_m2": 15.3, "asymmetry": 0.0}, "Fe1": {"Vzz_1e21_V_per_m2": 3.91, "asymmetry": 0.0}, "Fe2": {"Vzz_1e21_V_per_m2": 1.51, "asymmetry": 0.0}, "Fe3": {"Vzz_1e21_V_per_m2": -0.47, "asymmetry": 0.0}, "Fe4": {"Vzz_1e21_V_per_m2": -0.35, "asymmetry": 0.0}, "O1": {"Vzz_1e21_V_per_m2": 6.73, "asymmetry": 0.1, "Vzz_axis": "towards a neighbouring Fe", "isotope": "17O", "quadrupole_coupling_size_MHz": 4.16, "highest_NQR_line_MHz": 1.25}, "O2": {"Vzz_1e21_V_per_m2": -10.4, "asymmetry": 0.11, "Vzz_axis": "at right angles to c", "isotope": "17O", "quadrupole_coupling_size_MHz": 6.44, "highest_NQR_line_MHz": 1.93}, "O3": {"Vzz_1e21_V_per_m2": 9.67, "asymmetry": 0.4, "Vzz_axis": "towards a neighbouring Fe", "isotope": "17O", "quadrupole_coupling_size_MHz": 5.99, "highest_NQR_line_MHz": 1.74}, "O4": {"Vzz_1e21_V_per_m2": 13.0, "asymmetry": 0.02, "Vzz_axis": "towards a neighbouring Fe", "isotope": "17O", "quadrupole_coupling_size_MHz": 8.06, "highest_NQR_line_MHz": 2.42}}}, "ground_state": {"method": "r²SCAN+U", "program": "dft", "energy_above_hull_meV_per_atom": 0, "magnetic_order": "antiferromagnetic"}, "notes_on_the_results": {"notes": ["By Löwdin's projections, O2's p orbital along the axis of Vzz holds 1.79 electrons, and the two across it 1.56 each on average; O3's p orbital along the axis of Vzz holds 1.48 electrons, and the two across it 1.73 each on average; O4's p orbital along the axis of Vzz holds 1.46 electrons, and the two across it 1.74 each on average. These counts move charge from anions to cations, so they compare only between sites with like neighbours, and to about 0.03 electron. In our tests such counts followed large changes of a gradient, but not always those of about 10%.", "We haven't compared a gradient at Ra1, Ra2, Ra3 and Ra4 with measurement, so the known error doesn't cover it.", "The remaining notes are on the crystal's structure and ground state.", "The crystal's relaxation moved far from the starting structure."]}, "run_times": {"this_property": ["r²SCAN+U single point with electric field gradients (40 atoms, 98 k-points, spin-polarised): 75 s on 16 vCPUs (Intel Xeon).", "r²SCAN+U single point (40 atoms, 98 k-points, spin-polarised): 2.9 min on 16 vCPUs (Intel Xeon).", "Together these used 67 vCPU-minutes."]}}